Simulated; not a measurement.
{"formula": "Mn3O2F4", "space_group": "C2", "property": "electric field gradients and quadrupole couplings", "method": {"name": "r²SCAN+U (U = 1.7 eV on Mn)", "program": "dft", "known_error": "In our tests on 74 crystals, none a known magnet or with a U, 83 quadrupole couplings lay typically 10% from the measured ones, but small ones can be far off, and in four salts with nearly degenerate d orbitals Fe's Mössbauer splittings were mostly 1.6 to 3 times too large."}, "notes": ["The gradients are for atoms at rest. Vzz is the tensor's principal value of largest size. A coupling is the size of eQVzz/h, for the isotope's tabulated quadrupole moment Q (Stone, IAEA, INDC(NDS)-0833, 2021). A site's number counts its element's sites in the structure's order.", "The gradients are those of the magnetic state, whose order, uneven filling of the orbitals or slight distortion can give a site a gradient or an asymmetry that the structure's symmetry forbids. Where it makes a site's atoms differ, the largest is given. An NQR line leaves out the hyperfine field of that order, which would split it.", "The remaining notes are on the crystal's structure and ground state.", "In our tests on five chlorides and bromides, the gap in r²SCAN with a U was up to 1.5 eV too narrow. We have tested no fluoride, whose gap may be several eV too narrow.", "r²SCAN+U can choose the wrong magnetic order, or give one to a crystal that really has none."], "caution": "Some of these results are doubtful; see the notes after them.", "values": {"sites": {"Mn1": {"Vzz_1e21_V_per_m2": 3.36, "asymmetry": 0.53, "Vzz_axis": "at 90° to its shortest bond (to F)", "isotope": "55Mn", "quadrupole_coupling_size_MHz": 26.8, "highest_NQR_line_MHz": 7.67}, "Mn2": {"Vzz_1e21_V_per_m2": 2.66, "asymmetry": 0.36, "Vzz_axis": "along b", "isotope": "55Mn", "quadrupole_coupling_size_MHz": 21.2, "highest_NQR_line_MHz": 6.22}, "Mn3": {"Vzz_1e21_V_per_m2": 1.76, "asymmetry": 0.55, "Vzz_axis": "at 70° to its shortest bond (to O)", "isotope": "55Mn", "quadrupole_coupling_size_MHz": 14.0, "highest_NQR_line_MHz": 4.0}, "Mn4": {"Vzz_1e21_V_per_m2": 2.1, "asymmetry": 0.15, "Vzz_axis": "at 37° to its shortest bond (to O)", "isotope": "55Mn", "quadrupole_coupling_size_MHz": 16.7, "highest_NQR_line_MHz": 5.0}, "O1": {"Vzz_1e21_V_per_m2": -10.5, "asymmetry": 0.32, "isotope": "17O", "quadrupole_coupling_size_MHz": 6.51, "highest_NQR_line_MHz": 1.92}, "O2": {"Vzz_1e21_V_per_m2": -10.4, "asymmetry": 0.26, "isotope": "17O", "quadrupole_coupling_size_MHz": 6.46, "highest_NQR_line_MHz": 1.91}, "F1": {"Vzz_1e21_V_per_m2": -8.64, "asymmetry": 0.07}, "F2": {"Vzz_1e21_V_per_m2": -6.5, "asymmetry": 0.39}, "F3": {"Vzz_1e21_V_per_m2": 8.47, "asymmetry": 0.77}, "F4": {"Vzz_1e21_V_per_m2": -7.68, "asymmetry": 0.74}, "F5": {"Vzz_1e21_V_per_m2": 7.82, "asymmetry": 0.82}}}, "structure": {"cell": {"a": 6.579, "b": 6.572, "c": 9.642, "beta": 91.41}, "sites": [["Mn", "2a", 0, 0.0016, 0], ["Mn", "2b", 0, 0.5, 0.5], ["Mn", "4c", 0.0061, 0.9645, 0.6756], ["Mn", "4c", 0.03, 0.5034, 0.1742], ["O", "4c", 0.0135, 0.6783, 0.329], ["O", "4c", 0.1823, 0.9879, 0.8323], ["F", "2a", 0, 0.3159, 0], ["F", "2a", 0, 0.6953, 0], ["F", "4c", 0.0075, 0.265, 0.3398], ["F", "4c", 0.1875, 0.9677, 0.4863], ["F", "4c", 0.2277, 0.9922, 0.1638]], "relaxed_in": "r²SCAN+U (U = 1.7 eV on Mn)", "starting_structure": "a calculated one from the Materials Project"}, "ground_state": {"method": "r²SCAN+U", "program": "dft", "energy_above_hull_meV_per_atom": 39, "magnetic_order": "ferromagnetic"}, "notes_on_the_results": {"notes": ["By Löwdin's projections, Mn1's d orbitals hold 5.10 electrons, and dxy + dx²−y² − (dxz + dyz)/2 − dz² is −0.06, with z along the axis of Vzz; Mn2's d orbitals hold 5.12 electrons, and dxy + dx²−y² − (dxz + dyz)/2 − dz² is +0.03, with z along the axis of Vzz; Mn4's d orbitals hold 5.00 electrons, and dxy + dx²−y² − (dxz + dyz)/2 − dz² is 0.00, with z along the axis of Vzz. These counts move charge from anions to cations, so they compare only between sites with like neighbours, and to about 0.03 electron. A positive imbalance makes Vzz more positive, but uneven p orbitals, which aren't counted, often outweigh it.", "Where the asymmetry is near 1, Vzz's sign and axis say little.", "The remaining notes are on the crystal's structure and ground state.", "Another structure of this formula, one from the Materials Project in space group P4_2/mnm, lies 9 meV per atom below the crystal.", "The electrons with a U may settle in several states, and this is the lowest that a search found in this cell."]}, "run_times": {"this_property": ["r²SCAN+U single point with electric field gradients (18 atoms, 192 k-points, spin-polarised): 63 s on 16 vCPUs (Intel Xeon).", "r²SCAN+U single point (18 atoms, 192 k-points, spin-polarised): 57 s on 16 vCPUs (Intel Xeon).", "Together these used 32 vCPU-minutes."]}}